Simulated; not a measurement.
{"formula": "Sc3In2Ga", "space_group": "P4/mmm", "property": "surface energy and work function", "of": {"face": "(1 1 0)", "termination": "Sc3In2Ga, with Sc3In2Ga at 2.23 Å beneath it as cut"}, "method": {"name": "r²SCAN on a slab", "program": "dft", "known_error": "In our r²SCAN tests on four faces of Fe and Ni, work functions were 0.25 to 1.0 eV too low, and Fe's mean surface energy matched measurement; other magnets' are untested."}, "notes": ["The slab was started in the crystal's magnetic order, and no other was tried at the face.", "The surface stress is rough: in our test on one face of a metal, it went from 0.8 to 1.9 N/m with the mesh and the thickness.", "The moments are sizes, for each element's outermost atoms, however deep those lie. Each is within a sphere whose radius is about 0.4 of its atom's shortest bond, so a change in that bond at the face changes the value by that alone.", "The slab is bare and stoichiometric. A learned potential (PET-OMat) chose its cut and starting positions, from which r²SCAN relaxed it. A reconstruction may have been missed, and no other thickness was tried.", "The remaining notes are on the crystal's structure and ground state.", "r²SCAN can give a metal moments that are too large, or that the real one lacks, and can choose the wrong order."], "caution": "The crystal's structure or ground state is in some doubt; see the notes after the results.", "values": {"surface_energy_J_per_m2": 1.1, "work_function_eV": 3.77, "tensile_surface_stress_averaged_over_directions_N_per_m": 2.1, "outer_atoms_move_out_from_slab_middle_A": {"Sc": 0.06, "In": 0.04, "Ga": -0.11}, "moment_within_spheres_of_topmost_atoms_μB": {"Sc": 0.09}, "their_moment_within_spheres_in_the_crystal_μB": {"Sc": 0.32}}, "structure": {"cell": {"a": 3.157, "c": 12.664}, "sites": [["Sc", "1a", 0, 0, 0], ["Sc", "2g", 0, 0, 0.3504], ["In", "2h", 0.5, 0.5, 0.1738], ["Ga", "1d", 0.5, 0.5, 0.5]], "relaxed_in": "r²SCAN", "starting_structure": "a calculated one from the Alexandria database", "slab": {"atoms": 60, "thickness_A": 11.2, "surface_cell": {"a": 4.46, "b": 25.33, "gamma": 90.0}}}, "ground_state": {"method": "r²SCAN", "program": "dft", "energy_above_hull_meV_per_atom": 19, "magnetic_order": "antiferromagnetic", "kind_of_order_is_decided_in_this_method": false}, "notes_on_the_results": {"notes": ["The cut breaks 14.1 Sc–In (3.13 to 3.16 Å), 10.6 Sc–Sc (3.16 Å), 7.1 In–In (3.16 Å), 7.1 Sc–Ga (2.93 Å) and 3.5 Ga–Ga (3.16 Å) bonds per nm², for the two new faces together.", "The remaining notes are on the crystal's structure and ground state.", "The magnetic order is undecided, since the lowest states are too close to rank with confidence."]}, "run_times": {"this_property": ["The learned potential PET-OMat, first guess at the structure, which DFT may not use (12 atoms): 12 s on 4 vCPUs (AMD EPYC).", "The learned potential PET-OMat, screening and relaxations of candidate slabs, 3 runs (at most 96 atoms): from 34 s (1 face) to 3.0 min (14 faces) on 16 vCPUs (AMD EPYC), summing to 4.7 min.", "r²SCAN relaxation in a fixed cell, 2 runs (spin-polarised, cell with vacuum): 2.6 min (60 atoms, 18 k-points, 5 steps) and 5.8 min (48 atoms, 24 k-points, 4 steps) on 16 vCPUs.", "r²SCAN relaxation in a fixed cell (12 atoms, 144 k-points, spin-polarised, cell with vacuum, 4 steps): 1.8 min on 4 vCPUs (Intel Xeon 6975P-C).", "r²SCAN relaxation in a fixed cell (48 atoms, 24 k-points, spin-polarised, cell with vacuum, 6 steps): 14 s on one H100 GPU.", "r²SCAN single point, 4 runs (spin-polarised): from 44 s (12 atoms, 1,134 k-points) to 11 min (48 atoms, 54 k-points, cell with vacuum) on 16 vCPUs, summing to 14 min.", "r²SCAN single point, 2 runs (12 atoms, spin-polarised): 2.5 min (324 k-points, cell with vacuum) and 4.7 min (972 k-points) on 4 vCPUs.", "r²SCAN single point (48 atoms, 54 k-points, spin-polarised, cell with vacuum): 15 s on one H100 GPU.", "Together these used 7.9 vCPU-hours and 29 s of an H100.", "These runs were for 4 cuts of its faces together."]}}